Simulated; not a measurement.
{"formula": "LaBiO3", "space_group": "C2/c", "property": "band gap under pressure", "method": {"name": "r²SCAN, from cells of slightly less and more volume with the shape and atoms relaxed, at 0 K", "program": "dft", "known_error": "In our tests of r²SCAN on nine mostly stiff crystals without moments, the gap's dE/d ln V was on average 1.0 eV from the measured one and its dE/dP 7 meV per GPa, though a soft crystal's error per GPa can be many times that."}, "notes": ["The slopes leave out spin–orbit coupling, which can change them.", "The remaining notes are on the crystal's structure and ground state.", "With spin–orbit coupling a gap in r²SCAN is usually too narrow, so it needn't be nearer the real one than the gap without."], "caution": "Some of these results are doubtful; see the notes after them.", "values": {"gap_slope_with_pressure_meV_per_GPa": null, "gap_slope_with_log_volume_eV": null, "least_direct_gap_slope_with_log_volume_eV": null, "hydrostatic_bulk_modulus_GPa": null}, "structure": {"cell": {"a": 10.964, "b": 6.591, "c": 11.242, "beta": 108.61}, "sites": [["La", "4c", 0.25, 0.25, 0], ["La", "4e", 0, 0.2439, 0.25], ["Bi", "8f", 0.1347, 0.3526, 0.6375], ["O", "8f", 0.074, 0.3449, 0.0788], ["O", "8f", 0.1491, 0.4564, 0.8185], ["O", "8f", 0.1819, 0.0482, 0.3651]], "relaxed_in": "r²SCAN", "starting_structure": "a calculated one from the Alexandria database"}, "ground_state": {"method": "r²SCAN", "program": "dft", "energy_above_hull_meV_per_atom": 89, "band_gap_eV": 3.56, "band_gap_with_spin_orbit_eV": 3.44, "magnetic_order": "none"}, "notes_on_the_results": {"notes": ["Under pressure the structure rearranges, with atoms moving by up to 0.14 Å, so the numbers that follow may be far off, and don't count as results. With 2% less and more volume (steps of 0.02 in ln V), and the shape and atoms relaxed, the pressure changes by +0.80 and −0.90 GPa, which is a bulk modulus of 42.6 GPa. Each 1% of volume changes a by 0.32%, b by 0.62% and c by 0.14%, and the angles too. The r²SCAN gap changes by −53 meV when squeezed and by +46 meV when stretched, so dE/d ln V is 2.47 eV and dE/dP is −58.0 meV per GPa. The gap stays direct, so the least direct gap has nearly the same slope.", "The remaining notes are on the crystal's structure and ground state.", "The crystal's relaxation began in space group Cc with 20 atoms in the primitive cell, and ended within 0.03 Å of the higher symmetry of space group C2/c.", "Another structure of this formula, one built by analogy with a form of LaAsO₃, in space group P2_1/m, lies 10 meV per atom below the crystal.", "Without spin–orbit coupling, a wide gap in r²SCAN of an oxide of Bi is typically within about 10% of the measured edge of absorption."]}, "run_times": {"this_property": ["r²SCAN relaxation in a fixed cell, 7 runs (20 atoms, 96 k-points): from 24 s (1 step) to 84 s (8 steps) on 16 vCPUs (AMD EPYC), summing to 6.8 min.", "r²SCAN single point with band energies, 3 runs (20 atoms): from 19 s (24 k-points, bands at 57 k-points) to 23 s (30 k-points, bands at 58 k-points) on 16 vCPUs (AMD EPYC), summing to 63 s.", "Together these used 2.1 vCPU-hours."]}}